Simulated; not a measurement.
{"formula": "CrMn5Ru2", "space_group": "C2", "property": "plasma frequency and Fermi velocity", "method": {"name": "r²SCAN", "program": "The DFT code and BoltzTraP2 26.3.1", "known_error": "In our tests on 28 metals, its plasma frequencies missed the measured ones by 13% in the median and were mostly too high, most of all in the magnets Fe and FeSn, at 1.7 and 2.6 times the measured."}, "notes": ["BoltzTraP2 interpolated the bands from 10194 irreducible k-points. The sums over the Fermi surface are at 300 K, without spin–orbit coupling. The plasma frequency is Drude's, unscreened. All electrons are taken to have one mean free path λ, which isn't calculated. Correlations that make electrons heavier are left out.", "These are the figures of the magnetic order that is given, and can change much with that order.", "The remaining notes are on the crystal's structure and ground state.", "r²SCAN puts the magnetic metals Cr, Fe and Co too low in energy beside many of their compounds, so one that has been made can seem unstable, most of all where that element is among its competing phases.", "r²SCAN can give a metal moments that are too large, or that the real one lacks, and can choose the wrong order.", "r²SCAN's large moments on Mn made several metals' volumes over 5% too large in our tests."], "caution": "The crystal's structure or ground state is in some doubt; see the notes after the results.", "structure": {"cell": {"a": 5.232, "b": 8.211, "c": 5.234, "beta": 102.51}, "sites": [["Cr", "2a", 0, 0, 0], ["Mn", "2a", 0, 0.5065, 0], ["Mn", "2b", 0, 0.0097, 0.5], ["Mn", "2b", 0, 0.495, 0.5], ["Mn", "4c", 0.2419, 0.7548, 0.2424], ["Ru", "4c", 0.2483, 0.2519, 0.2563]], "relaxed_in": "r²SCAN", "starting_structure": "a calculated one from the Alexandria database"}, "values": {"plasma_frequency_eV": 2.39, "rms_fermi_velocity_1e5_m_per_s": 2.29, "resistivity_times_mean_free_path_1e-16_ohm_m2": 21.9, "lowest_plasma_frequency_eV": 1.98, "highest_plasma_frequency_eV": 2.74, "resistivity_times_mean_free_path_along_best_axis_1e-16_ohm_m2": 17.1, "resistivity_times_mean_free_path_along_worst_axis_1e-16_ohm_m2": 28.4}, "ground_state": {"method": "r²SCAN", "program": "dft", "energy_above_hull_meV_per_atom": 46, "magnetic_order": "antiferromagnetic"}, "notes_on_the_results": {"notes": ["The plasma frequency is 2.74 eV at 8° from [10−1], 2.38 at 8° from [101] and 1.98 along b, with a root mean square of 2.39. On their own k-mesh, these sums have 0.57 states per eV and atom at the Fermi level.", "The resistivity times λ is 17.1 × 10⁻¹⁶ Ω m² at 6° from [10−1], 22.9 at 6° from [101] and 28.4 along b, with a harmonic mean of 21.9.", "The remaining notes are on the crystal's structure and ground state.", "The crystal's relaxation began in space group P2 with 8 atoms in the primitive cell, and didn't keep that symmetry."]}, "run_times": {"this_property": ["r²SCAN single point with band energies, 49 runs (16 atoms, 384 k-points, spin-polarised): from 1.8 min to 6.2 min (both of those: bands at 364 k-points) on 16 vCPUs, summing to 3.1 h.", "BoltzTraP2, band interpolation and Boltzmann transport, 3 runs (16 atoms, 20 bands): from 5 s (163 irreducible k-points) to 13 s (1,300 irreducible k-points) on 4 vCPUs (AMD EPYC), summing to 24 s.", "BoltzTraP2, band interpolation and Boltzmann transport, 2 runs (16 atoms, 20 bands): 37 s (3,529 irreducible k-points) and 4.5 min (10,194 irreducible k-points) on 32 vCPUs.", "Together these used 53 vCPU-hours."]}}